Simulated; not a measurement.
{"formula": "Rb3KTc2O8", "space_group": "P-3m1", "property": "effective masses", "method": {"name": "r²SCAN without spin–orbit coupling or phonons, as the bare bands' conductivity masses, averaged over each edge's carriers at 300 K", "program": "The DFT code and BoltzTraP2 26.3.1"}, "notes": ["A carrier's mass is the harmonic mean over directions.", "The distance to the next band is the least at one k-point, among the states within 0.1 eV of the edge.", "The masses are averaged over magnetic domains.", "A density-of-states mass is that of one band with both spins which would hold as many carriers.", "The moments are held in their order, which a real crystal may have lost at 300 K. Another order, even of nearly the same energy, can halve or double a heavy mass.", "The remaining notes are on the crystal's structure and ground state.", "r²SCAN can choose the wrong magnetic order, or give one to a crystal that really has none."], "caution": "Some of these results are doubtful; see the notes after them.", "values": {"electron_mass_mₑ": 4.3, "electron_masses_by_direction_mₑ": {"in the ab plane": 3.6, "along c": 7.5}, "electron_density_of_states_mass_mₑ": 2.4, "effective_density_of_conduction_states_at_300_K_per_cm3": 9.4e+19, "conduction_bottom_at": "M", "distance_to_the_next_conduction_band_of_its_spin_eV": 0.01, "distance_to_the_conduction_bottom_of_the_other_spin_eV": 0.41, "hole_mass_mₑ": 6.5, "hole_masses_by_direction_mₑ": {"in the ab plane": 4.7, "along c": 28}, "hole_density_of_states_mass_mₑ": 4.9, "effective_density_of_valence_states_at_300_K_per_cm3": 2.7e+20, "valence_top_at": "M", "distance_to_the_next_valence_band_of_its_spin_eV": 0.01, "distance_to_the_valence_top_of_the_other_spin_eV": "over 3"}, "structure": {"cell": {"a": 6.273, "c": 8.092}, "sites": [["Rb", "1a", 0, 0, 0], ["Rb", "2d", "1/3", "2/3", 0.3437], ["K", "1b", 0, 0, 0.5], ["Tc", "2d", "1/3", "2/3", 0.7956], ["O", "2d", "1/3", "2/3", 0.0111], ["O", "6i", 0.1824, 0.8176, 0.7122]], "relaxed_in": "r²SCAN", "starting_structure": "a calculated one from the Alexandria database"}, "ground_state": {"method": "r²SCAN", "program": "dft", "energy_above_hull_meV_per_atom": 8, "magnetic_order": "ferromagnetic", "kind_of_order_is_decided_in_this_method": false}, "notes_on_the_results": {"notes": ["Holes, whose edge lies at M: 4.72 mₑ in the ab plane and 27.7 along c, with a harmonic mean of 6.52. Their density-of-states mass, that of one band with both spins which would hold as many carriers as all their valleys do, is 4.91 mₑ. At the edge's own wavevector, the next band of its spin lies 0.09 eV lower. Among the states within 0.1 eV of the edge, that vertical distance falls to about 0.01 eV. The other spin's edge lies about 3.33 eV lower.", "The gap of these bands, 0.13 eV, is well under HSE06's, 1.54, but HSE06 can overstate the gaps of such compounds, so either may be the nearer.", "The real crystal may be a metal, without these band edges.", "The remaining notes are on the crystal's structure and ground state.", "The magnetic order is undecided, since the lowest states are too close to rank with confidence.", "A distortion to a lower symmetry strains the crystal by up to 0.7% and shifts atoms by up to 0.09 Å, which is averaged out in the structure that is given.", "Without a U, the gap in r²SCAN of a compound with moments on an open d shell can be several times too narrow."], "on_the_method": {"known_error": "We have no test on magnets or on bands as narrow as its electrons' and holes', whose masses depend strongly on the functional, and whose real carriers often hop as small polarons."}}, "run_times": {"this_property": ["r²SCAN single point with band energies, 6 runs (14 atoms, 144 k-points, spin-polarised): from 16 s (bands at 5 k-points) to 47 s (bands at 320 k-points) on 16 vCPUs (Intel Xeon), summing to 3.0 min.", "BoltzTraP2, band interpolation and Boltzmann transport (14 atoms, 5 bands, 237 irreducible k-points): 6 s on 4 vCPUs (AMD EPYC).", "Together these used 48 vCPU-minutes."]}}